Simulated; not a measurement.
{"series": "Ti(C6H6)* → Ti* + C6H6* (C6H6 is benzene, C6H6), on the clean faces of conductors", "what_changes": "the face", "about": "These values are gathered from the members' own records, and the series may have further members that aren't given here. A pair of members is compared in the methods that have both. The methods disagree on it if two put it in opposite orders, each by more than any stated margin, and it's otherwise too close to tell if one is within that margin. Signs are counted likewise. A percentage is null where the mean size is within the margin. Agreement between methods doesn't show that they're right.", "quantities": [{"quantity": "the reaction's energy, in eV", "methods_and_checks": ["Plane-wave PAW DFT. rev-vdW-DF2 made the structures and vibrations, from starts that learned potentials proposed, and r²SCAN+rVV10, optB88-vdW and RPBE are single points on those structures. optB88-vdW is close kin to rev-vdW-DF2, so their agreement shows little, and RPBE has no dispersion, so it binds large fragments too weakly. A star marks what is adsorbed. Each fragment is alone in its cell on a clean face, where a film that grows is crowded and rough. Energies are electronic, with no zero-point energy unless they say so. Against 9 binding energies of H, O and small molecules on Ru, Rh and Ir, derived from measurements, the mean absolute error was 0.33 eV (29% of the mean size) in rev-vdW-DF2, 0.49 (43%) in r²SCAN+rVV10, 0.33 (29%) in optB88-vdW and 0.29 (25%) in RPBE. In rev-vdW-DF2, all of them were too strong. RPBE's error is mostly that of NH₃ and two alkanes, which it binds too weakly or not at all. In rev-vdW-DF2, 7 differences between them of over 0.2 eV (0.61 on average) were 25% off, and 100% had the right sign. So rev-vdW-DF2 missed our pass mark (0.2 eV and 25%, with differences under 50% off and 85% right in sign). Trends between faces are barely tested. No measured case had a halogen, a precursor or a large ligand, or was on Mo or a compound. In all 26 whole reactions that were checked against tabulated enthalpies (of metal halides, carbonyls and RuO₄), all four methods put the way from the gaseous precursor to the film too far uphill, by a mean 1.6 to 1.9 eV a molecule (47% to 57% of the mean size). Their spread doesn't show this error, and how it's shared among the steps is unknown."], "members": [{"member": "Al₃Ti(110)", "rev-vdW-DF2": 1.86, "r²SCAN+rVV10": 1.87, "optB88-vdW": 1.73, "RPBE": 1.64}, {"member": "C49-TiSi₂(021)", "rev-vdW-DF2": 1.69, "r²SCAN+rVV10": 1.82, "optB88-vdW": 1.57, "RPBE": 1.28}, {"member": "C54-TiSi₂(111)", "rev-vdW-DF2": 1.49, "r²SCAN+rVV10": 1.49, "optB88-vdW": 1.38, "RPBE": 1.14}, {"member": "C54-TiSi₂(131)", "rev-vdW-DF2": 0.92, "r²SCAN+rVV10": 1.03, "optB88-vdW": 0.93, "RPBE": 1.17}, {"member": "TiN(100)", "rev-vdW-DF2": 1.68, "r²SCAN+rVV10": 1.93, "optB88-vdW": 1.58, "RPBE": 1.91}, {"member": "TiSi(210)", "rev-vdW-DF2": 1.74, "r²SCAN+rVV10": 1.7, "optB88-vdW": 1.61, "RPBE": 1.5}, {"member": "Ti₅Si₃(0001)", "note": "Ti(C6H6)* has no spin in r²SCAN+rVV10, which would make the slab a stronger magnet. Its energy includes rev-vdW-DF2's change with spin less the clean slab's, of -0.04 eV. Ti(C6H6)* had the program's warning on its electronic state: unconfirmed state. Ti* has no spin in r²SCAN+rVV10, which would make the slab a stronger magnet. Its energy includes rev-vdW-DF2's change with spin less the clean slab's, of -0.09 eV. C6H6* has no spin in r²SCAN+rVV10, which would make the slab a stronger magnet. Its energy includes rev-vdW-DF2's change with spin less the clean slab's, of -0.01 eV. C6H6* had the program's warning on its electronic state: unconfirmed state.", "rev-vdW-DF2": 0.37, "r²SCAN+rVV10": 0.45, "optB88-vdW": 0.41, "RPBE": 0.44}, {"member": "γ-TiAl(110)", "note": "Ti(C6H6)* has a moment, but r²SCAN+rVV10 would make the whole slab a magnet. So that method ran without spin, and its energy includes rev-vdW-DF2's change with spin, of -0.01 eV. Ti(C6H6)* has a moment in RPBE that differs from rev-vdW-DF2's by over 2 μB, so that energy may include the slab's own magnetism. Ti* has a moment, but r²SCAN+rVV10 would make the whole slab a magnet. So that method ran without spin, and its energy includes rev-vdW-DF2's change with spin, of -0.03 eV.", "rev-vdW-DF2": 1.96, "r²SCAN+rVV10": 2.14, "optB88-vdW": 1.84, "RPBE": 1.65}], "agreement": {"margin": 0.05, "all methods but RPBE": {"on_each_member's_sign": {"agree": 8, "disagree": 0}, "on_each_pair's_order": {"agree": 23, "disagree": 2, "too_close_to_tell": 3}}, "all methods": {"on_each_member's_sign": {"agree": 8, "disagree": 0}, "on_each_pair's_order": {"agree": 20, "disagree": 4, "too_close_to_tell": 4}}, "r²SCAN+rVV10 against rev-vdW-DF2": {"on_each_member's_sign": {"agree": 8, "disagree": 0}, "on_each_pair's_order": {"agree": 23, "disagree": 2, "too_close_to_tell": 3}, "mean_difference": 0.09, "mean_absolute_difference_as_percent_of_the_mean_size": 6.8, "mean_absolute_difference_in_changes_between_members_as_percent_of_their_mean_size": 20.0}, "optB88-vdW against rev-vdW-DF2": {"on_each_member's_sign": {"agree": 8, "disagree": 0}, "on_each_pair's_order": {"agree": 25, "disagree": 0, "too_close_to_tell": 3}, "mean_difference": -0.0825, "mean_absolute_difference_as_percent_of_the_mean_size": 6.5, "mean_absolute_difference_in_changes_between_members_as_percent_of_their_mean_size": 11.8}, "RPBE against rev-vdW-DF2": {"on_each_member's_sign": {"agree": 8, "disagree": 0}, "on_each_pair's_order": {"agree": 21, "disagree": 3, "too_close_to_tell": 4}, "mean_difference": -0.123, "mean_absolute_difference_as_percent_of_the_mean_size": 17.8, "mean_absolute_difference_in_changes_between_members_as_percent_of_their_mean_size": 52.3}}}, {"quantity": "the barrier, as the rise from the reactants to the highest of them, the top and the products, in eV", "methods_and_checks": ["Plane-wave PAW DFT. rev-vdW-DF2 made the structures and vibrations, from starts that learned potentials proposed, and r²SCAN+rVV10, optB88-vdW and RPBE are single points on those structures. optB88-vdW is close kin to rev-vdW-DF2, so their agreement shows little, and RPBE has no dispersion, so it binds large fragments too weakly. A star marks what is adsorbed. Each fragment is alone in its cell on a clean face, where a film that grows is crowded and rough. Energies are electronic, with no zero-point energy unless they say so. Against 15 barriers of small molecules on Ru, Rh, Ir and NiAl, derived from measurements (three are those of functionals that match molecular beams, one of them RPBE), the mean absolute error was 0.41 eV (46% of the mean size) in rev-vdW-DF2, 0.50 (55%) in r²SCAN+rVV10, 0.35 (39%) in optB88-vdW and 0.16 (18%) in RPBE. On average rev-vdW-DF2 put the 7 from the gas 0.56 eV (77%) too low, the 5 splittings on the surface 0.29 eV (31%) too low and the 3 recombinations 0.28 eV (22%) too high. In rev-vdW-DF2, 29 differences between them of over 0.2 eV (0.87 on average) were 58% off, and 86% had the right sign. So rev-vdW-DF2 missed our pass mark (0.2 eV and 25%, with differences under 50% off and 85% right in sign). RPBE met it. Trends between faces are barely tested. No measured case had a halogen, a precursor or a large ligand, or was on Mo or a silicide. In all 26 whole reactions that were checked against tabulated enthalpies (of metal halides, carbonyls and RuO₄), all four methods put the way from the gaseous precursor to the film too far uphill, by a mean 1.6 to 1.9 eV a molecule (47% to 57% of the mean size). Their spread doesn't show this error, and how it's shared among the steps is unknown."], "members": [{"member": "Al₃Ti(110)", "note": "On a rigid slab the saddle has no imaginary mode, so its lowest one is left out of the rates.", "r²SCAN+rVV10": 2.24, "optB88-vdW": 2.16, "RPBE": 2.02}, {"member": "C49-TiSi₂(021)", "note": "On the lowest proposed path DFT couldn't converge this step's saddle, so the barrier is only an estimate, which may be too high or too low.", "rev-vdW-DF2": 2.22, "optB88-vdW": 2.03, "RPBE": 1.7}, {"member": "C54-TiSi₂(111)", "note": "On the lowest proposed path DFT couldn't converge this step's saddle, so the barrier is only an estimate, which may be too high or too low.", "rev-vdW-DF2": 1.53, "r²SCAN+rVV10": 1.54, "optB88-vdW": 1.41, "RPBE": 1.18}, {"member": "C54-TiSi₂(131)", "note": "On the lowest proposed path DFT couldn't converge this step's saddle, so the barrier is only an estimate, which may be too high or too low. ", "r²SCAN+rVV10": 1.72, "optB88-vdW": 1.57, "RPBE": 1.44}, {"member": "TiN(100)", "rev-vdW-DF2": 1.85, "r²SCAN+rVV10": 1.93, "optB88-vdW": 1.72, "RPBE": 2.05}, {"member": "TiSi(210)", "note": "In DFT a rough band between a minimum of the reactants and one of the products showed no saddle above both, so the top is the highest minimum on it.", "rev-vdW-DF2": 1.77, "r²SCAN+rVV10": 1.74, "optB88-vdW": 1.64, "RPBE": 1.52}, {"member": "Ti₅Si₃(0001)", "note": "Ti(C6H6)* has no spin in r²SCAN+rVV10, which would make the slab a stronger magnet. Its energy includes rev-vdW-DF2's change with spin less the clean slab's, of -0.04 eV. Ti(C6H6)* had the program's warning on its electronic state: unconfirmed state. Ti* has no spin in r²SCAN+rVV10, which would make the slab a stronger magnet. Its energy includes rev-vdW-DF2's change with spin less the clean slab's, of -0.09 eV. C6H6* has no spin in r²SCAN+rVV10, which would make the slab a stronger magnet. Its energy includes rev-vdW-DF2's change with spin less the clean slab's, of -0.01 eV. C6H6* had the program's warning on its electronic state: unconfirmed state. The top has no spin in r²SCAN+rVV10, which would make the slab a stronger magnet. Its energy includes rev-vdW-DF2's change with spin less the clean slab's, of -0.05 eV.", "rev-vdW-DF2": 0.92, "r²SCAN+rVV10": 1.08, "optB88-vdW": 0.94, "RPBE": 1.05}, {"member": "γ-TiAl(110)", "note": "Ti(C6H6)* has a moment, but r²SCAN+rVV10 would make the whole slab a magnet. So that method ran without spin, and its energy includes rev-vdW-DF2's change with spin, of -0.01 eV. Ti(C6H6)* has a moment in RPBE that differs from rev-vdW-DF2's by over 2 μB, so that energy may include the slab's own magnetism. Ti* has a moment, but r²SCAN+rVV10 would make the whole slab a magnet. So that method ran without spin, and its energy includes rev-vdW-DF2's change with spin, of -0.03 eV. The top has a moment, but r²SCAN+rVV10 would make the whole slab a magnet. So that method ran without spin, and its energy includes rev-vdW-DF2's change with spin, of -0.12 eV. ", "rev-vdW-DF2": 2.39, "r²SCAN+rVV10": 2.61, "optB88-vdW": 2.25, "RPBE": 2.05}]}]}